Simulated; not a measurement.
{"formula": "YS", "space_group": "Fm-3m", "property": "sound speeds, the Debye temperature, and rough estimates of the thermal conductivity", "method": {"name": "Christoffel's equation for sound, starting from the crystal as relaxed in PBE+D3", "program": "dft", "run_in": "PBE+D3", "by_quantity": ["Debye temperature, longitudinal speed of sound, transverse speed of sound: PBE+D3, from the elastic constants"], "in_general": "The elastic constants, from strained cells in the ground state's own method, give the speeds and the Debye temperature. Cahill's model gives the conductivity of a glass, and Slack's formula a rough one for the crystal, with no scattering calculated and the anharmonicity guessed from Poisson's ratio. In our test on 51 measured crystals, with r²SCAN's elastic constants, Slack's was typically off by a factor of 2.6, either way. The ground state's own program gives the stresses. Our own scripts fit the elastic constants to them, and apply the published formulas."}, "values": {"longitudinal_sound_speed_of_a_polycrystal_in_km/s": 5.79, "shear_sound_speed_of_a_polycrystal_in_km/s": 3.1, "Debye_mean_of_the_sound_speeds_in_km/s": 3.2, "highest_sound_speed_in_any_direction_in_km/s": 7.25, "lowest_sound_speed_in_any_direction_in_km/s": 2.15, "acoustic_impedance_of_a_polycrystal_in_MRayl": 28.5, "Debye_temperature_from_the_elastic_constants_in_K": 349, "least_lattice_thermal_conductivity_at_300_K_by_Cahill's_model_in_W/(m_K)": 0.8, "lattice_thermal_conductivity_at_300_K_by_Slack's_formula_in_W/(m_K)": null}, "structure": {"cell": {"a": 5.467}, "sites": [["Y", "4a", 0, 0, 0], ["S", "4b", 0.5, 0.5, 0.5]], "relaxed_in": "PBE+D3", "starting_structure": "a measured one from the Crystallography Open Database"}, "notes_on_the_results": {"notes": ["Sound, from the elastic constants by the DFT code's PBE+D3: in a polycrystal 5.79 km/s lengthwise and 3.10 in shear, from a bulk modulus of 102 GPa, a shear modulus of 47.2 GPa and a density of 4.92 g/cm³. Its acoustic impedance is 28.5 MRayl.", "The three waves' speeds in km/s are 7.25, 2.15 and 2.15 along a. Over all directions they range from 2.15 to 7.25.", "Debye temperature: 349 K, from a mean speed of 3.20 km/s, which is over the single crystal's directions and weights the slowest waves most.", "Cahill's model gives 0.80 W/(m K) at 300 K for the conductivity that its lattice would have as a glass, which is roughly the least that it could have.", "In PBE+D3 it is a metal, whose electrons carry and scatter heat, so Slack's estimate is left out."]}, "run_times": {"this_calculation": ["PBE+D3 relaxation in a fixed cell for the elastic constants, 2 runs (2 atoms, 21×21×21 k-mesh, 1 step): 8 s each on 16 vCPUs (AMD EPYC)."]}}